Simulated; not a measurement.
{"material": "GaN with Zn on 12.5% of the cation sites and Ge on 12.5% of the cation sites, stress-free", "wanted": "its permittivity, stiffness and piezoelectric constants", "series": ["GaN with 6 Zn on cation sites and 6 X on cation sites, in a cell of 48 formula units, stress-free: the element X changes", "GaN with 6 X on cation sites and 6 Ge on cation sites, in a cell of 48 formula units, stress-free: the element X changes", "GaN with n Zn on cation sites and n Ge on cation sites, in a cell of 48 formula units, stress-free: the number n changes"], "method": "Plane-wave PAW DFT in our DFT code, at 0 K, in a neutral periodic cell of 48 formula units, Ga36Zn6Ge6N48, with a smooth cutoff centred at 570 eV (510 in HSE06). Structures were searched with the learned potential PET-MAD, and relaxed on the forces of r²SCAN+rVV10. The cations are in one fixed quasi-random arrangement. The cell's a and c are relaxed, and it keeps its hexagonal shape. Values in r²SCAN, PBEsol, LDA and HSE06 are each relaxed again in that functional, on its own lattice. Gaps are between the last filled and the first empty level on four k-points that include Γ, after a search for lower electronic states. Optical permittivities and Born charges are by perturbation theory, on k-points that our DFT code refines. The ions' harmonic response, the stiffness and the Berry phases are by finite differences on a shifted 2×2×2 k-mesh, and in HSE06 on those four points.", "definitions": "Permittivities are relative and at fixed strain, stiffnesses are at fixed field, and piezoelectric constants are the proper ones. All are those of one domain, with no part from moving walls, hopping defects or a change of phase. Axis 3 is c, from a cation to the anion that it bonds along c, and the tensors are averaged about it. d33f = e33/C33 and e31f = e31 − e33·C13/C33 are a clamped film's, kt² = e33²/(e33² + ε₀·ε33·C33), and the sound speed is the longitudinal one at open circuit. The effective polar frequency is that at which one vibration with all the Born charges' strength would give the ions' part of the permittivity. The shifts are means along axis 3, for a field or a strain along it, and linearity is tested only there. Coordinations are Hoppe's effective ones.", "known_errors": ["Mean errors of r²SCAN+rVV10 against measurements at room temperature, with marks that were set beforehand: undoped wurtzites' stiffness, 5% on 15 values (mark 10%); undoped wurtzites' piezoelectric constants, 17% on 6 values (mark 20%); undoped wurtzites' static permittivity, 8% on 5 values (mark 15%); d33 in wurtzite alloys other than AlScN, 57% on 4 values (mark 30%), which misses; their gain in d33, 37% on 6 changes with doping (mark 50%); wurtzites' optical permittivity, 12% on 11 values (mark 10%) and 37% on 5 changes with doping (mark 50%), which misses.", "For GaN alone, the sizes were off by these amounts: static permittivity +0 to +1% (2 values); stiffness −2 to +5% (5 values); optical permittivity +1% (1 value).", "Most alloys' measured values are films' or resonators', and laboratories differ by up to about half, so that error may not all be the method's. Strained films, GaN's piezoelectric constants and hosts other than AlN, GaN and ZnO weren't checked against measurements.", "Against denser k-meshes, in three alloys, the semilocal permittivities, stiffnesses and e33 moved by 0.2% at most, and the shears' e by under 2%.", "In 8 polar cells VASP, along our DFT code's patterns of shifts, differed on average by 12.6% in the ions' part of ε33, 1.2% in e33 and 0.3% in C33.", "In 12 nitride alloys, the standard deviation between two or three quasi-random arrangements was 0 to 8% in e33, 1 to 12% in d33f and 0 to 5% in ε33."], "phases": {"wurtzite": {"static_permittivity_33": {"r²SCAN+rVV10": 11.12, "r²SCAN": 11.23, "PBEsol": 11.95, "LDA": 11.39, "HSE06": 10.78}, "static_permittivity_11": {"r²SCAN+rVV10": 10.07, "r²SCAN": 10.14, "PBEsol": 10.79, "LDA": 10.31, "HSE06": 9.7}, "optical_permittivity_33": {"r²SCAN+rVV10": 5.8, "r²SCAN": 5.79, "PBEsol": 6.43, "LDA": 6.17, "HSE06": 5.35}, "optical_permittivity_11": {"r²SCAN+rVV10": 5.6, "r²SCAN": 5.59, "PBEsol": 6.2, "LDA": 5.94, "HSE06": 5.19}, "e33_C_per_m2": {"r²SCAN+rVV10": 0.73, "r²SCAN": 0.65, "PBEsol": 0.69, "LDA": 0.76, "HSE06": 0.69}, "e31_C_per_m2": {"r²SCAN+rVV10": -0.43, "r²SCAN": -0.39, "PBEsol": -0.42, "LDA": -0.46, "HSE06": -0.4}, "e15_C_per_m2": {"r²SCAN+rVV10": -0.3, "r²SCAN": -0.27, "PBEsol": -0.28, "LDA": -0.31, "HSE06": -0.28}, "d33_pm_per_V": {"r²SCAN+rVV10": 2.6, "r²SCAN": 2.4, "PBEsol": 2.7, "LDA": 2.7, "HSE06": 2.5}, "d31_pm_per_V": {"r²SCAN+rVV10": -1.4, "r²SCAN": -1.3, "PBEsol": -1.5, "LDA": -1.5, "HSE06": -1.3}, "d15_pm_per_V": {"r²SCAN+rVV10": -3.3, "r²SCAN": -3.0, "PBEsol": -3.3, "LDA": -3.5, "HSE06": -3.0}, "d33f_pm_per_V": {"r²SCAN+rVV10": 1.9, "r²SCAN": 1.74, "PBEsol": 1.91, "LDA": 1.96, "HSE06": 1.83}, "e31f_C_per_m2": {"r²SCAN+rVV10": -0.61, "r²SCAN": -0.56, "PBEsol": -0.6, "LDA": -0.65, "HSE06": -0.57}, "thickness_coupling_kt2_percent": {"r²SCAN+rVV10": 1.4, "r²SCAN": 1.1, "PBEsol": 1.2, "LDA": 1.5, "HSE06": 1.3}, "C33_GPa": {"r²SCAN+rVV10": 382, "r²SCAN": 377, "PBEsol": 362, "LDA": 389, "HSE06": 378}, "C11_GPa": {"r²SCAN+rVV10": 347, "r²SCAN": 344, "PBEsol": 328, "LDA": 350, "HSE06": 350}, "C12_GPa": {"r²SCAN+rVV10": 133, "r²SCAN": 128, "PBEsol": 125, "LDA": 135, "HSE06": 129}, "C13_GPa": {"r²SCAN+rVV10": 97, "r²SCAN": 93, "PBEsol": 92, "LDA": 100, "HSE06": 95}, "C44_GPa": {"r²SCAN+rVV10": 91, "r²SCAN": 92, "PBEsol": 86, "LDA": 90, "HSE06": 95}, "sound_speed_along_c_km_per_s": {"r²SCAN+rVV10": 7.97, "r²SCAN": 7.93, "PBEsol": 7.76, "LDA": 7.94, "HSE06": 7.94}, "gap_eV": {"r²SCAN+rVV10": 1.31, "r²SCAN": 1.31, "PBEsol": 0.89, "LDA": 1.07, "HSE06": 2.26}, "lattice_constants_A": {"r²SCAN+rVV10": [3.18, 5.183], "r²SCAN": [3.188, 5.194], "PBEsol": [3.186, 5.194], "LDA": [3.155, 5.147], "HSE06": [3.189, 5.187]}, "what_explains_them_in_r²SCAN+rVV10": {"c_over_a": 1.63, "mean_u": 0.3766, "least_and_most_buckling_of_a_column_A": [0.58, 0.7], "volume_per_cation_site_A3": 22.7, "density_g_per_cm3": 6.112, "by_element": {"Ga": {"coordination": 3.9, "bond_A": 1.94, "bader_charge_e": 1.67, "born_charge_11_33_e": [2.66, 2.79], "shift_against_N_pm_per_MV_per_cm": 0.25, "shift_against_N_pm_per_percent_of_strain": 0.81}, "Ge": {"coordination": 3.9, "bond_A": 1.878, "bader_charge_e": 2.07, "born_charge_11_33_e": [3.11, 3.24], "shift_against_N_pm_per_MV_per_cm": 0.2, "shift_against_N_pm_per_percent_of_strain": 0.74}, "Zn": {"coordination": 4.0, "bond_A": 2.011, "bader_charge_e": 1.12, "born_charge_11_33_e": [1.9, 2.04], "shift_against_N_pm_per_MV_per_cm": 0.27, "shift_against_N_pm_per_percent_of_strain": 1.01}, "N": {"coordination": 3.9, "bond_A": 1.939, "bader_charge_e": -1.65, "born_charge_11_33_e": [-2.62, -2.75]}}, "largest_shear_stress_that_the_held_shape_leaves_GPa": 0.3, "effective_polar_frequency_11_33_per_cm": [537, 516], "ions'_part_of_the_permittivity_33": {"linear": 5.32, "between fields of ±1 MV/cm": 5.32}, "with_the_ions_clamped": {"e33_C_per_m2": -0.86, "C33_GPa": 458}, "ions'_part_of_e33_C_per_m2": {"linear": 1.59, "between strains of ±0.5%": 1.59}}}}, "changes": {"from": "GaN, stress-free", "the wurtzite phase's static permittivity along c": {"r²SCAN+rVV10": 0.58, "r²SCAN": 0.6, "PBEsol": 0.76, "LDA": 0.69, "HSE06": 0.5, "methods_agree_on_the_sign": "yes"}, "the wurtzite phase's e33, in C/m²": {"r²SCAN+rVV10": -0.06, "r²SCAN": -0.08, "PBEsol": -0.06, "LDA": -0.05, "HSE06": -0.08, "methods_agree_on_the_sign": "yes"}, "the wurtzite phase's d33 with its plane clamped, in pm/V": {"r²SCAN+rVV10": -0.06, "r²SCAN": -0.08, "PBEsol": -0.05, "LDA": -0.02, "HSE06": -0.09, "methods_agree_on_the_sign": "too close to tell"}, "the wurtzite phase's thickness coupling kt², in %": {"r²SCAN+rVV10": -0.2, "r²SCAN": -0.3, "PBEsol": -0.3, "LDA": -0.2, "HSE06": -0.3, "methods_agree_on_the_sign": "yes"}, "the wurtzite phase's C33, in GPa": {"r²SCAN+rVV10": -22, "r²SCAN": -22, "PBEsol": -20, "LDA": -20, "HSE06": -23, "methods_agree_on_the_sign": "yes"}}, "r²SCAN+rVV10_structure_of_the_wurtzite_phase": {"cell_A": [[9.541, 0.0, 0.0], [0.0, 11.017, 0.0], [0.0, 0.0, 10.366]], "fractional_positions": {"Ga": "0.9991 0.9975 0.9987; 0.1691 0.2491 0.9979; 0.0019 0.1656 0.2509; 0.1657 0.4133 0.2517; 0.0024 0.9990 0.5022; 0.1693 0.2461 0.5038; 0.0016 0.1665 0.7489; 0.1674 0.4148 0.7461; 0.0008 0.4985 0.9967; 0.9975 0.6662 0.2527; 0.1685 0.9219 0.2529; 0.0003 0.5015 0.5039; 0.1625 0.7538 0.5035; 0.0006 0.6679 0.7479; 0.1695 0.9162 0.7489; 0.3324 0.1642 0.2499; 0.4982 0.4152 0.2505; 0.4973 0.2463 0.5050; 0.3311 0.4995 0.9966; 0.5003 0.7516 0.9927; 0.5004 0.9230 0.2534; 0.5019 0.7546 0.5030; 0.4980 0.9163 0.7509; 0.8333 0.2496 0.9963; 0.6655 0.1649 0.2511; 0.6644 0.0000 0.5023; 0.8330 0.2454 0.5029; 0.6622 0.1676 0.7484; 0.8322 0.4157 0.7479; 0.6680 0.4990 0.9948; 0.8306 0.7538 0.9959; 0.8310 0.9215 0.2535; 0.6659 0.4997 0.5037; 0.8351 0.7532 0.5029; 0.6667 0.6668 0.7475; 0.8334 0.9187 0.7507", "Ge": "0.1687 0.7505 0.9958; 0.4986 0.2515 0.9977; 0.3338 0.6641 0.2495; 0.3319 0.4981 0.5022; 0.8353 0.4151 0.2520; 0.6684 0.6669 0.2528", "Zn": "0.3389 0.9997 0.9973; 0.3332 0.0010 0.5044; 0.3354 0.1646 0.7497; 0.5000 0.4154 0.7475; 0.3340 0.6688 0.7462; 0.6643 0.9997 0.9984", "N": "0.9988 0.9994 0.1877; 0.1654 0.2515 0.1876; 0.0002 0.1672 0.4372; 0.1694 0.4208 0.4384; 0.0005 0.0008 0.6891; 0.1603 0.2525 0.6869; 0.0006 0.1657 0.9396; 0.1661 0.4176 0.9374; 0.9945 0.4974 0.1903; 0.1713 0.7447 0.1852; 0.9984 0.6651 0.4370; 0.1604 0.9122 0.4348; 0.9986 0.5008 0.6894; 0.1599 0.7511 0.6862; 0.0047 0.6675 0.9438; 0.1617 0.9074 0.9408; 0.3338 0.9985 0.1929; 0.5016 0.2528 0.1836; 0.3334 0.1745 0.4332; 0.4952 0.4220 0.4371; 0.3327 0.9936 0.6938; 0.5049 0.2490 0.6845; 0.3392 0.1758 0.9466; 0.4994 0.4163 0.9495; 0.3314 0.5039 0.1907; 0.5010 0.7406 0.1919; 0.3322 0.6616 0.4321; 0.5058 0.9128 0.4361; 0.3275 0.4987 0.6769; 0.5071 0.7498 0.6844; 0.3281 0.6667 0.9467; 0.5023 0.9093 0.9351; 0.6673 0.0013 0.1931; 0.8328 0.2569 0.1893; 0.6663 0.1687 0.4367; 0.8338 0.4157 0.4326; 0.6681 0.0008 0.6890; 0.8335 0.2498 0.6890; 0.6614 0.1778 0.9391; 0.8350 0.4177 0.9385; 0.6732 0.5023 0.1934; 0.8271 0.7478 0.1897; 0.6687 0.6652 0.4318; 0.8337 0.9173 0.4401; 0.6738 0.5034 0.6854; 0.8340 0.7506 0.6890; 0.6676 0.6636 0.9391; 0.8382 0.9148 0.9366"}}, "run_times": ["one phase's search with PET-MAD, and its r²SCAN+rVV10 relaxations in our DFT code, 2 runs (96 atoms): 111 to 123 s each on 8 vCPUs (AMD EPYC).", "r²SCAN+rVV10 relaxations and responses to fields and strains, for 1 phase, in our DFT code (96 atoms): 6,063 s on 16 vCPUs (Intel Xeon).", "the phases relaxed again in r²SCAN, in our DFT code, with steps from PET-MAD (96 atoms): 91 s on 8 vCPUs (Intel Xeon).", "r²SCAN relaxations and responses to fields and strains, for 1 phase, in our DFT code (96 atoms): 3,750 s on 16 vCPUs (Intel Xeon).", "the phases relaxed again in PBEsol, in our DFT code, with steps from PET-MAD (96 atoms): 52 s on 8 vCPUs (Intel Xeon).", "PBEsol relaxations and responses to fields and strains, for 1 phase, in our DFT code (96 atoms): 4,287 s on 16 vCPUs (Intel Xeon).", "the phases relaxed again in LDA, in our DFT code, with steps from PET-MAD (96 atoms): 62 s on 8 vCPUs (Intel Xeon).", "LDA relaxations and responses to fields and strains, for 1 phase, in our DFT code (96 atoms): 10,408 s on 16 vCPUs (Intel Xeon).", "HSE06 relaxations and responses to fields and strains, for 1 phase, in our DFT code (96 atoms): 207 s on one H100."]}